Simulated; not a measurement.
{"formula": "NaMgH3", "space_group": "Pnma", "property": "effective masses", "method": {"name": "r²SCAN without spin–orbit coupling or phonons, as the bare bands' conductivity masses, averaged over each edge's carriers at 300 K", "program": "The DFT code and BoltzTraP2 26.3.1", "known_error": "In our tests against HSE06 with spin–orbit coupling, r²SCAN's mean masses were 8% off for the electrons of 12 semiconductors and 13% off for the holes of nine, which were mostly too light."}, "notes": ["A carrier's mass is the harmonic mean over directions.", "The distance to the next band is the least at one k-point, among the states within 0.1 eV of the edge.", "The remaining notes are on the crystal's structure and ground state.", "The gap in r²SCAN is typically 20 to 30% too narrow, by our tests."], "structure": {"cell": {"a": 5.414, "b": 7.604, "c": 5.333}, "sites": [["Na", "4c", 0.0317, 0.25, 0.494], ["Mg", "4a", 0, 0, 0], ["H", "4c", -0.0245, 0.25, 0.92], ["H", "8d", 0.2074, 0.5418, 0.7062]], "relaxed_in": "r²SCAN", "starting_structure": "a measured one, of the deuterated compound, from the Crystallography Open Database"}, "values": {"electron_mass_mₑ": 0.51, "electron_masses_by_direction_mₑ": {"along a": 0.44, "along b": 0.54, "along c": 0.55}, "electron_density_of_states_mass_mₑ": 0.53, "effective_density_of_conduction_states_at_300_K_per_cm3": 9.6e+18, "conduction_bottom_at": "Γ", "distance_to_the_next_conduction_band_eV": 0.0, "hole_mass_mₑ": 1.3, "hole_masses_by_direction_mₑ": {"along a": 1.1, "along c": 1.2, "along b": 1.9}, "hole_density_of_states_mass_mₑ": 1.4, "effective_density_of_valence_states_at_300_K_per_cm3": 4e+19, "valence_top_at": "Γ", "distance_to_the_next_valence_band_eV": 0.34}, "ground_state": {"method": "r²SCAN", "program": "dft", "energy_above_hull_meV_per_atom": 0, "magnetic_order": "none"}, "run_times": {"this_property": ["r²SCAN single point with band energies, 6 runs (20 atoms, 36 k-points): from 6 s (bands at 54 k-points) to 9 s (bands at 320 k-points) on 16 vCPUs (AMD EPYC), summing to 47 s.", "BoltzTraP2, band interpolation and Boltzmann transport (20 atoms, 6 bands, 616 irreducible k-points): 21 s on 4 vCPUs (Intel Xeon).", "Together these used 14 vCPU-minutes."]}}